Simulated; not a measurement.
{"formula": "KCoBr2F", "space_group": "P2_1/m", "property": "electric field gradients and quadrupole couplings", "method": {"name": "r²SCAN+U+rVV10 (U = 2.3 eV on Co)", "program": "dft", "known_error": "In our tests on 74 crystals, none a known magnet or with a U, 83 quadrupole couplings lay typically 10% from the measured ones, but small ones can be far off, and in four salts with nearly degenerate d orbitals Fe's Mössbauer splittings were mostly 1.6 to 3 times too large."}, "notes": ["The gradients are for atoms at rest. Vzz is the tensor's principal value of largest size. A coupling is the size of eQVzz/h, for the isotope's tabulated quadrupole moment Q (Stone, IAEA, INDC(NDS)-0833, 2021). A site's number counts its element's sites in the structure's order.", "The gradients are those of the magnetic state, whose order, uneven filling of the orbitals or slight distortion can give a site a gradient or an asymmetry that the structure's symmetry forbids. Where it makes a site's atoms differ, the largest is given. An NQR line leaves out the hyperfine field of that order, which would split it.", "The remaining notes are on the crystal's structure and ground state.", "In our tests on five chlorides and bromides, the gap in r²SCAN with a U was up to 1.5 eV too narrow. We have tested no fluoride, whose gap may be several eV too narrow.", "r²SCAN+U+rVV10 can choose the wrong magnetic order, or give one to a crystal that really has none."], "caution": "Some of these results are doubtful; see the notes after them.", "structure": {"cell": {"a": 7.304, "b": 3.968, "c": 9.4, "beta": 121.41}, "sites": [["K", "2e", 0.2844, 0.25, 0.1517], ["Co", "2e", 0.031, 0.25, 0.6833], ["Br", "2e", 0.2278, 0.25, 0.5146], ["Br", "2e", 0.7308, 0.25, 0.14], ["F", "2e", 0.9017, 0.25, 0.8168]], "relaxed_in": "r²SCAN+U+rVV10 (U = 2.3 eV on Co)", "starting_structure": "a calculated one from the Alexandria database"}, "values": {"sites": {"K": {"Vzz_1e21_V_per_m2": 2.13, "asymmetry": 0.13, "isotope": "39K", "quadrupole_coupling_size_MHz": 3.11, "highest_NQR_line_MHz": 1.56}, "Co": {"Vzz_1e21_V_per_m2": -8.64, "asymmetry": 0.62, "isotope": "59Co", "quadrupole_coupling_size_MHz": 87.8, "highest_NQR_line_MHz": 18.1}, "Br1": {"Vzz_1e21_V_per_m2": -4.25, "asymmetry": 0.33, "Vzz_axis": "at 79° to its shortest bond (to Co)", "isotope": "79Br", "quadrupole_coupling_size_MHz": 31.7, "highest_NQR_line_MHz": 16.1}, "Br2": {"Vzz_1e21_V_per_m2": -13.6, "asymmetry": 0.89, "Vzz_axis": "at 85° to its shortest bond (to Co)", "isotope": "79Br", "quadrupole_coupling_size_MHz": 101, "highest_NQR_line_MHz": 56.9}, "F": {"Vzz_1e21_V_per_m2": 6.97, "asymmetry": 0.55}}}, "ground_state": {"method": "r²SCAN+U+rVV10", "program": "dft", "energy_above_hull_meV_per_atom": 49, "magnetic_order": "antiferromagnetic"}, "notes_on_the_results": {"notes": ["By Löwdin's projections, Br1's p orbital along the axis of Vzz holds 1.87 electrons, and the two across it 1.86 each on average; Br2's p orbital along the axis of Vzz holds 1.94 electrons, and the two across it 1.84 each on average. These counts move charge from anions to cations, so they compare only between sites with like neighbours, and to about 0.03 electron. In our tests an imbalance of under 0.2 electron followed the gradient poorly.", "Where the asymmetry is near 1, Vzz's sign and axis say little.", "The remaining notes are on the crystal's structure and ground state.", "The crystal's relaxation moved far from the starting structure.", "The electrons with a U may settle in several states, and this is the lowest that a search found in this cell."]}, "run_times": {"this_property": ["r²SCAN+U+rVV10 single point with electric field gradients (20 atoms, 84 k-points, spin-polarised): 48 s on 16 vCPUs (Intel Xeon).", "r²SCAN+U+rVV10 single point (20 atoms, 84 k-points, spin-polarised): 34 s on 16 vCPUs (Intel Xeon).", "Together these used 22 vCPU-minutes."]}}